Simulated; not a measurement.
{"material": "amorphous SiO₂/largely crystalline HfO₂ with an oxide layer of 75% Ga and 25% C", "family": "dipole layers between amorphous silica and largely crystalline hafnia", "design": {"dopant": "C", "codopant": "Ga", "share": 75}, "added_cations_1e14_per_cm2": {"C": 1.81, "Ga": 5.44}, "method": "Learned potentials made this structure. NEP89 quenched the two films, and PET-MAD relaxed them, and then, with every mass set to 25 u, melted the middle of the stack at 5000 K, held it at 3200 K for 4.5 ps, cooled it to 1400 K in 9 ps and then to 100 K, and relaxed it. r²SCAN at 500 eV (PAW, Γ point, dipole correction) then relaxed it for up to 12 steps, towards 0.12 eV/Å. Atoms tagged 0 stayed where the potentials put them, and those tagged 2 moved as one body. The undoped stacks' and crystalline oxides' values were calculated beforehand in the DFT code, with the same PAW files. A threshold shift is the vacuum step of a blank, which is the same stack with a layer of HfO₂, less this stack's. In trials with C alone, no chain of bonds joined the silica to the hafnia in 12 of 16 cells. The shift of such a cell is that of two separate faces with the oxide between them, and not of a bonded gate stack. About half of the carbon was free CO₂.", "check_against_measurements": "This method missed its check: for six elements, differences between mean shifts were 0.32 V off, where 0.25 was allowed and predicting no change gives 0.44. That supports a large change's direction, and not its size. The other quantities are unchecked. No measured shift was compared for C. No measured shift was compared for Ga.", "limits": "There is no silicon channel, gate metal or fixed charge, and the layer was put at the interface by hand. The potentials have no explicit long-range electrostatics. PET-MAD's energies favour large dipoles more than r²SCAN's do, so it probably exaggerates differences between layers. The slab's free faces can set its gap. The melt's height is fixed by an assumed volume for each oxide, which the added thickness mostly repeats.", "note": "This is one small glass. Its step scatters from glass to glass by 0.6 to 1.2 V, depending on the layer, so only the mean of many is a prediction. A state's shares are as the DFT code divides it among the atoms, and another division would give other shares.", "zero_of_the_shifts": "The blank only adds HfO₂ to HfO₂, which should shift nothing, yet its vacuum step lies 0.26 ± 0.05 V from that of the stack with no layer, for an unknown cause. So the zero of these shifts is unsure by about that much, and those from the blank were mostly more negative than the measured ones.", "threshold_shift_of_all_cells_V": {"mean": 0.051, "standard_error": 0.082, "cells": 126, "mean_from_the_stack_with_no_layer": 0.314}, "r2SCAN": {"vacuum_step_hafnia_less_silica_eV": -1.692, "slab_gap_eV": 4.325, "highest_filled_state_shares": {"O": 0.94, "Si": 0.0, "Hf": 0.05, "C": 0.0, "Ga": 0.01}, "lowest_empty_state_shares": {"O": 0.5, "Si": 0.02, "Hf": 0.3, "C": 0.0, "Ga": 0.18}, "threshold_shift_V": 0.074, "largest_force_left_eV_per_angstrom": 0.088, "dopants": {"C": {"effective_coordination_number": 2.62, "oxygen_bond_angstrom": 1.264, "share_of_its_oxygens_on_Si": 0.17, "share_of_its_oxygens_on_Hf": 0.5}, "Ga": {"effective_coordination_number": 3.89, "oxygen_bond_angstrom": 1.862, "share_of_its_oxygens_on_Si": 0.3, "share_of_its_oxygens_on_Hf": 0.65}}, "Si_O_Si_bridges": 44, "oxygens_on_one_Si": 8, "O_O_bonds": 0}, "structure_from_the_learned_potentials": {"cell_angstrom": [10.5, 10.5, 29.0], "elements": "O O O O Si O Si O O O O O Si O O Si Si Si O Si Si O O O Si O Si O O Si O O O Si O O O O O Si Si O O Si O O O O O Si Si O O O O O O Si Si O Si O O O Si Si O O Si O O Si O O Hf Hf O O O O O O O O O Hf Hf O Hf O Hf Hf Hf Hf O O Hf O Hf O O O O O O O O Hf Hf O Hf Hf Hf O O O Hf O O O O O O Hf O Hf O O O O O O Hf Hf O O O Hf O O O O Hf Hf C O O Ga O Ga O O O O Ga O O O Ga Ga O O C O Ga", "tags": "101100001101111010111001000011101101111100010001011101000000111001010010112112121122211212111222212212111212222211222221211211111212212111122212111111111111111111111", "positions_angstrom": [[3.923, 7.603, 10.669], [8.443, 6.073, 7.873], [6.478, 4.861, 12.418], [2.515, 9.314, 12.13], [9.724, 2.888, 8.354], [2.887, 0.908, 8.059], [4.263, 3.494, 7.026], [10.034, 6.24, 5.863], [0.821, 9.267, 10.14], [0.752, 0.694, 12.026], [4.219, 4.968, 6.36], [10.07, 6.703, 10.262], [3.591, 1.756, 9.284], [5.364, 5.489, 10.033], [1.371, 6.28, 12.07], [7.697, 0.242, 5.884], [1.805, 1.988, 11.912], [8.454, 5.959, 6.24], [7.164, 1.001, 11.357], [2.149, 4.888, 11.736], [6.586, 4.601, 14.015], [3.634, 6.554, 8.221], [2.22, 6.694, 6.057], [8.957, 2.906, 12.03], [1.938, 1.7, 6.972], [7.77, 4.581, 5.65], [6.352, 8.117, 6.144], [4.83, 7.526, 5.999], [7.908, 5.615, 10.344], [5.899, 0.128, 10.809], [6.878, 3.295, 10.33], [3.028, 2.708, 6.27], [8.917, 8.838, 9.051], [9.129, 5.7, 9.313], [8.655, 2.882, 7.167], [9.069, 1.986, 9.575], [4.026, 7.622, 13.359], [3.15, 4.849, 13.011], [2.525, 1.849, 10.479], [8.062, 2.284, 10.859], [7.491, 9.409, 8.527], [9.236, 10.458, 5.44], [0.541, 7.594, 7.958], [1.014, 9.612, 11.699], [6.641, 9.567, 5.412], [3.904, 3.24, 8.619], [10.012, 4.357, 8.989], [6.585, 9.588, 9.813], [6.643, 8.289, 7.726], [3.952, 6.235, 9.788], [6.601, 4.812, 10.807], [1.178, 6.784, 14.869], [7.672, 0.173, 7.518], [0.011, 8.424, 12.479], [0.144, 10.117, 7.725], [0.609, 8.67, 5.557], [5.844, 3.1, 6.856], [0.024, 8.908, 8.806], [0.727, 7.261, 6.357], [7.322, 1.73, 5.332], [10.351, 6.795, 11.873], [1.172, 3.554, 11.774], [2.829, 5.164, 10.31], [1.306, 0.767, 5.8], [0.179, 10.134, 6.095], [3.939, 8.527, 12.024], [0.671, 2.4, 7.773], [9.441, 5.872, 12.82], [3.73, 6.478, 6.624], [7.495, 7.1, 5.598], [4.894, 1.046, 9.91], [7.357, 3.101, 6.238], [4.536, 3.672, 18.144], [9.868, 7.369, 18.296], [7.341, 7.223, 23.24], [1.036, 3.736, 19.461], [3.016, 5.182, 15.558], [8.489, 1.973, 23.668], [2.196, 7.172, 17.957], [8.815, 3.724, 21.855], [10.185, 1.99, 19.928], [10.186, 9.051, 20.094], [3.239, 5.47, 23.666], [0.841, 3.72, 21.662], [0.802, 8.972, 23.621], [3.505, 8.864, 18.226], [8.922, 2.049, 17.994], [8.49, 8.971, 23.668], [8.796, 5.418, 18.382], [6.09, 3.725, 21.655], [3.472, 3.303, 14.593], [0.806, 5.019, 16.021], [0.971, 7.234, 19.568], [7.341, 3.723, 23.242], [3.245, 8.977, 23.664], [6.048, 8.974, 23.609], [4.681, 8.975, 22.135], [9.795, 0.129, 18.093], [9.932, 8.974, 22.146], [3.244, 1.974, 23.664], [4.721, 7.208, 17.96], [3.56, 3.723, 21.847], [5.099, 2.011, 20.08], [0.476, 3.852, 14.512], [4.445, 0.272, 18.14], [3.565, 7.224, 21.855], [4.884, 5.494, 19.909], [4.68, 1.975, 22.134], [7.344, 0.222, 23.241], [0.8, 1.975, 23.623], [9.932, 1.974, 22.147], [2.094, 3.722, 23.245], [5.935, 0.188, 19.554], [7.295, 9.006, 19.176], [8.813, 7.226, 21.85], [6.044, 5.474, 23.612], [2.094, 7.223, 23.246], [6.091, 7.222, 21.653], [0.843, 7.226, 21.661], [2.999, 8.975, 16.057], [3.564, 0.226, 21.848], [1.904, 4.351, 17.648], [7.384, 5.568, 19.859], [2.099, 0.223, 23.246], [3.208, 2.175, 16.128], [6.24, 7.188, 19.356], [7.366, 1.264, 18.847], [10.12, 3.733, 17.972], [2.145, 1.928, 19.087], [0.796, 5.478, 23.613], [7.596, 3.697, 18.201], [8.486, 5.476, 23.664], [4.678, 5.473, 22.137], [6.066, 3.786, 19.515], [6.048, 1.976, 23.608], [4.875, 8.867, 19.944], [10.191, 5.424, 19.964], [3.482, 5.515, 18.269], [9.422, 5.62, 16.324], [8.817, 0.223, 21.855], [0.843, 0.222, 21.666], [6.092, 0.222, 21.655], [0.896, 0.248, 19.455], [9.928, 5.476, 22.14], [1.918, 9.599, 16.26], [7.228, 1.547, 14.408], [8.848, 8.268, 15.271], [9.018, 8.994, 18.608], [5.076, 9.708, 11.882], [7.992, 6.774, 15.823], [6.749, 5.973, 14.8], [0.935, 9.681, 15.44], [7.369, 6.748, 17.608], [8.687, 2.207, 15.98], [2.941, 6.429, 14.156], [8.015, 3.707, 14.412], [2.15, 9.064, 19.711], [2.79, 2.055, 13.165], [9.646, 4.051, 13.237], [0.021, 8.195, 14.724], [2.226, 5.448, 19.863], [1.835, 10.16, 17.446], [7.928, 2.337, 14.95], [5.377, 3.669, 14.492], [3.614, 1.999, 17.872]]}, "structure_after_r2SCAN": {"cell_angstrom": [10.5, 10.5, 29.0], "elements": "O O O O Si O Si O O O O O Si O O Si Si Si O Si Si O O O Si O Si O O Si O O O Si O O O O O Si Si O O Si O O O O O Si Si O O O O O O Si Si O Si O O O Si Si O O Si O O Si O O Hf Hf O O O O O O O O O Hf Hf O Hf O Hf Hf Hf Hf O O Hf O Hf O O O O O O O O Hf Hf O Hf Hf Hf O O O Hf O O O O O O Hf O Hf O O O O O O Hf Hf O O O Hf O O O O Hf Hf C O O Ga O Ga O O O O Ga O O O Ga Ga O O C O Ga", "tags": "101100001101111010111001000011101101111100010001011101000000111001010010112112121122211212111222212212111212222211222221211211111212212111122212111111111111111111111", "positions_angstrom": [[3.986, 7.641, 10.648], [8.443, 6.073, 7.873], [6.245, 4.779, 12.239], [2.517, 9.363, 12.071], [9.724, 2.888, 8.354], [2.887, 0.908, 8.059], [4.263, 3.494, 7.026], [10.034, 6.24, 5.863], [0.864, 9.306, 10.095], [0.75, 0.774, 11.972], [4.219, 4.968, 6.36], [10.02, 6.779, 10.177], [3.598, 1.759, 9.265], [5.433, 5.543, 9.83], [1.33, 6.381, 11.9], [7.697, 0.242, 5.884], [1.789, 2.081, 11.856], [8.454, 5.959, 6.24], [7.168, 1.043, 11.321], [2.113, 4.974, 11.681], [6.417, 4.748, 13.844], [3.634, 6.554, 8.221], [2.22, 6.694, 6.057], [8.909, 2.992, 11.948], [1.938, 1.7, 6.972], [7.77, 4.581, 5.65], [6.352, 8.117, 6.144], [4.83, 7.526, 5.999], [7.938, 5.572, 10.368], [5.91, 0.163, 10.783], [6.883, 3.286, 10.159], [3.028, 2.708, 6.27], [8.919, 8.858, 9.062], [9.121, 5.695, 9.296], [8.655, 2.882, 7.167], [9.099, 1.963, 9.561], [4.043, 7.72, 13.325], [3.017, 5.005, 13.021], [2.545, 1.858, 10.462], [8.049, 2.309, 10.784], [7.491, 9.409, 8.527], [9.236, 10.458, 5.44], [0.541, 7.594, 7.958], [1.031, 9.704, 11.637], [6.641, 9.567, 5.412], [3.904, 3.24, 8.619], [10.012, 4.357, 8.989], [6.593, 9.596, 9.817], [6.643, 8.289, 7.726], [4.0, 6.276, 9.764], [6.572, 4.788, 10.663], [1.058, 7.004, 14.648], [7.672, 0.173, 7.518], [-0.026, 8.524, 12.366], [0.144, 10.117, 7.725], [0.609, 8.67, 5.557], [5.844, 3.1, 6.856], [0.024, 8.908, 8.806], [0.727, 7.261, 6.357], [7.322, 1.73, 5.332], [10.312, 6.888, 11.773], [1.161, 3.633, 11.663], [2.933, 5.184, 10.33], [1.306, 0.767, 5.8], [0.179, 10.134, 6.095], [3.956, 8.597, 11.98], [0.671, 2.4, 7.773], [9.39, 6.011, 12.742], [3.73, 6.478, 6.624], [7.495, 7.1, 5.598], [4.912, 1.06, 9.868], [7.357, 3.101, 6.238], [4.374, 3.937, 17.728], [9.667, 7.62, 17.854], [7.064, 7.48, 22.802], [0.794, 3.99, 19.087], [2.935, 5.451, 15.526], [8.212, 2.23, 23.229], [1.974, 7.421, 17.529], [8.538, 3.982, 21.416], [9.914, 2.266, 19.511], [9.912, 9.298, 19.654], [2.962, 5.726, 23.227], [0.564, 3.977, 21.224], [0.525, 9.23, 23.182], [3.283, 9.115, 17.824], [8.653, 2.358, 17.698], [8.213, 9.228, 23.23], [8.549, 5.693, 17.965], [5.813, 3.982, 21.217], [3.349, 3.479, 14.545], [0.598, 5.267, 15.788], [0.757, 7.482, 19.145], [7.064, 3.98, 22.803], [2.968, 9.234, 23.226], [5.772, 9.232, 23.171], [4.404, 9.232, 21.696], [9.479, 0.42, 17.713], [9.656, 9.231, 21.707], [2.967, 2.231, 23.225], [4.503, 7.474, 17.537], [3.283, 3.98, 21.408], [4.676, 2.243, 19.603], [0.377, 4.01, 14.355], [4.284, 0.472, 17.735], [3.288, 7.481, 21.416], [4.667, 5.748, 19.472], [4.403, 2.232, 21.696], [7.067, 0.479, 22.803], [0.523, 2.232, 23.184], [9.655, 2.231, 21.708], [1.817, 3.979, 22.806], [5.738, 0.446, 19.146], [7.055, 9.34, 18.696], [8.536, 7.483, 21.411], [5.767, 5.731, 23.174], [1.817, 7.48, 22.807], [5.814, 7.479, 21.215], [0.566, 7.483, 21.222], [2.84, 9.319, 15.676], [3.287, 0.483, 21.409], [1.688, 4.514, 17.341], [7.144, 5.807, 19.43], [1.822, 0.48, 22.808], [2.968, 2.327, 16.008], [5.99, 7.442, 18.934], [7.087, 1.863, 18.811], [9.874, 4.0, 17.566], [1.889, 2.156, 18.82], [0.519, 5.735, 23.175], [7.344, 4.024, 17.648], [8.21, 5.733, 23.226], [4.401, 5.73, 21.698], [5.89, 3.989, 19.068], [5.771, 2.233, 23.17], [4.65, 9.127, 19.537], [9.938, 5.687, 19.538], [3.28, 5.751, 17.823], [9.202, 5.87, 15.922], [8.54, 0.48, 21.417], [0.566, 0.479, 21.227], [5.815, 0.48, 21.217], [0.63, 0.486, 19.042], [9.651, 5.734, 21.702], [1.732, 9.902, 15.871], [6.887, 1.762, 14.111], [8.712, 8.555, 14.964], [8.787, 9.228, 18.123], [5.082, 9.775, 11.869], [7.814, 7.071, 15.433], [6.632, 6.217, 14.398], [0.777, 9.952, 15.02], [7.162, 7.075, 17.21], [8.424, 2.211, 15.681], [2.857, 6.632, 14.089], [7.835, 3.853, 14.24], [1.905, 9.316, 19.303], [2.766, 2.197, 13.109], [9.5, 4.186, 13.143], [-0.112, 8.415, 14.432], [1.986, 5.722, 19.451], [1.578, 10.411, 17.069], [7.659, 2.461, 14.684], [5.241, 3.916, 14.526], [3.455, 2.229, 17.744]]}, "run_times": ["melt and quench of 2 cells with the learned potential PET-MAD, 64 runs (165 atoms): 2,053 to 5,381 s each on 4 vCPUs (AMD EPYC, Intel Xeon).", "r²SCAN relaxation, 126 runs (165 atoms): 139 to 1,157 s each on 16 vCPUs (AMD EPYC, Intel Xeon).", "HSE06 single point, 4 runs (165 atoms): 400 to 751 s each on 16 vCPUs (AMD EPYC, Intel Xeon)."]}